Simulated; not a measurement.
{"formula": "Pr3WO6(BO3)", "space_group": "P6_3", "property": "vacancy", "of": {"defect": "B vacancy", "charge": 0}, "method": {"name": "r²SCAN supercell, relaxed in a fixed cell", "program": "our DFT code", "known_error": "In 25 pure metals the vacancy's energy was 0.3 eV from the measured one on average and up to 1.1 eV off, and five vacancies other than O's in compounds with a gap were 0.2 to 1.1 eV too low; no alloy or metallic compound was checked, and of magnetic compounds only two oxides, whose O vacancies were 0.3 and 0.9 eV too high."}, "notes": ["It is in a supercell of 84 atoms that repeats every 10.4 Å.", "The 4f electrons of Pr are held in the core, so a vacancy's electrons or holes can't change their number here. If they do in the real crystal, the vacancy takes less energy.", "In the compound the chemical potential of B is at most its element's, and wherever it is lower, the vacancy costs less by as much.", "Only the neutral defect was calculated, though in a crystal with a gap a charged one may cost less.", "The values leave out spin–orbit coupling.", "The remaining notes are on the crystal's structure and ground state.", "Pr is calculated as trivalent, with its 4f electrons held in the core, so their moment and levels are left out. Its PAW file is pslibrary's, regenerated with an added f projector that was set by agreement with VASP.", "Pr's filled 4f level can really lie above the anions' bands, and narrow the gap greatly.", "The gap in r²SCAN is usually too narrow, unless a real 4f level lies inside it.", "The ground state's values with spin–orbit coupling are our DFT code's without it, plus the changes that VASP finds in r²SCAN, since our DFT code can't add it with our PAW files that hold 4f electrons in the core."], "structure": {"cell": {"a": 8.774, "c": 5.578}, "sites": [["Pr", "6c", 0.0842, 0.3592, 0], ["W", "2b", "1/3", "2/3", 0.459], ["B", "2a", 0, 0, 0.3431], ["O", "6c", 0.0449, 0.1741, 0.3508], ["O", "6c", 0.1402, 0.6213, 0.2352], ["O", "6c", 0.2013, 0.7285, 0.6604]], "relaxed_in": "r²SCAN", "starting_structure": "a calculated one from the Materials Project"}, "values": {"formation_energy_with_its_atom_put_in_its_element_eV": 9.31, "the_same_with_no_atom_moved_eV": 10.64, "element_as": "α-rhombohedral B (space group R-3m)", "change_of_net_moment_without_4f_moments_muB": 1.0}, "ground_state": {"method": "r²SCAN", "program": "our DFT code", "energy_above_hull_meV_per_atom": 0, "magnetic_order_without_4f_moments": "none"}, "notes_on_the_results": {"notes": ["Relaxing moves the nearest atoms: 3 O by between 0.60 Å inwards and 0.36 Å outwards. The distances that shorten by 0.4 Å or more, to under 3.6 Å, are 1 O–O from 2.38 to 1.45 Å and 1 O–O from 3.92 to 3.38 Å.", "The crystal's gap in r²SCAN is 3.81 eV, and the vacancy leaves 4.0 electrons in it, about 0.7 eV above the valence band (from 0.4 to 0.9 eV in this cell), and 1.0 empty states in it, about 2.1 eV above the valence band.", "A learned potential (PET-OMat) gave DFT its first guess. It also pushed the atoms around this vacancy to look for other minima, and the lowest that it reached in that way led DFT to the form that counts. Such a search can miss a still lower one. Two further starting structures for DFT had a new bond between two of the vacancy's anions, or one anion moved into the empty site. Those gave no clearly lower form. Also relaxed: the same site from a starting structure with an anion in the empty site, 0.03 eV higher (its largest move is O's 0.84 Å, its shortest new contact is O–O at 1.44 Å and its highest filled level lies about 0.9 eV above the valence band); the same site from the undistorted crystal, 0.94 eV higher (its largest move is O's 0.27 Å)."]}, "run_times": {"this_property": ["The learned potential PET-OMat, relaxations of a supercell with a vacancy (83 atoms, 1 defect position): 1.8 min on 16 vCPUs (AMD EPYC).", "Our DFT code, r²SCAN relaxation in a fixed cell, 10 runs (2×2×2 k-mesh): from 29 s (83 atoms, 7 steps) to 2.2 min (83 atoms, spin-polarised, 12 steps) on 16 vCPUs (AMD EPYC), summing to 14 min.", "Our DFT code, r²SCAN single point, 11 runs (83 atoms, spin-polarised): from 26 s (2×2×2 k-mesh) to 2.4 min (3×3×3 k-mesh) on 16 vCPUs (AMD EPYC), summing to 12 min.", "Our DFT code, r²SCAN single point, 2 runs (28 atoms): 14 s (24 k-points) and 30 s (81 k-points) on 4 vCPUs (AMD EPYC).", "Together these used 7.3 vCPU-hours.", "Its runs, timed or not, include those on the perfect crystal, but not any shared ones behind its element's energy."]}}